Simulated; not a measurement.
{"formula": "Ca2Mn(BO3)2", "space_group": "C2/m", "property": "lattice thermal conductivity", "of": {"temperature_K": 300}, "method": {"name": "harmonic phonons by finite displacements in r²SCAN+U", "program": "Our DFT code for the forces and phonopy 4.13 for the interpolation, with our own scripts for the force constants and sums", "known_error": "In our tests of r²SCAN, 11 of 136 crystals with a measured structure had an imaginary mode, and in 7 crystals whose lowest mode was at 20i to 73i cm⁻¹, VASP's lay within 9 cm⁻¹ of it."}, "notes": ["Its magnetic state has less symmetry than its space group, as has any distortion that comes with it, which can split modes, and where it makes two kinds of one named point, the softer is listed.", "Wavevectors q are in the reciprocal axes of the conventional cell.", "The remaining notes are on the crystal's structure and ground state.", "In our tests on oxides of divalent Mn or Ni, the gap in r²SCAN with a U was mostly too narrow, by up to 1.8 eV.", "r²SCAN+U can choose the wrong magnetic order, or give one to a crystal that really has none."], "caution": "Some of these results are doubtful; see the notes after them.", "values": {"conductivity_W_per_m_K": null}, "structure": {"cell": {"a": 8.79, "b": 5.103, "c": 6.009, "beta": 118.14}, "sites": [["Ca", "4i", 0.2035, 0, 0.6822], ["Mn", "2a", 0, 0, 0], ["B", "4i", 0.4541, 0, 0.2471], ["O", "4i", 0.2789, 0, 0.1333], ["O", "8j", 0.0476, 0.2686, 0.3013]], "relaxed_in": "r²SCAN+U (U = 1.7 eV on Mn)", "starting_structure": "a calculated one from the Open Quantum Materials Database"}, "ground_state": {"method": "r²SCAN+U", "program": "our DFT code", "energy_above_hull_meV_per_atom": 24, "magnetic_order": "antiferromagnetic"}, "notes_on_the_results": {"notes": ["No conductivity was calculated, since the Boltzmann equation needs every phonon to be real.", "There are imaginary modes at 1 of the 8 wavevectors that were calculated. The lowest calculated mode is 39i cm⁻¹ at the zone-boundary point q = (1, 0, 0). It has 56% of its kinetic energy on O and 39% on Ca. O moves furthest. So the crystal would distort at 0 K, unless zero-point motion prevents it. Heat can make such a structure stable, which harmonic phonons can't show."]}, "run_times": {"this_property": ["Our DFT code, r²SCAN+U single point, 163 runs (spin-polarised): from 5 s (22 atoms, 48 k-points) to 77 s (44 atoms, 24 k-points) on 16 vCPUs, summing to 46 min.", "Our DFT code, PBEsol+U single point (22 atoms, 48 k-points, spin-polarised): 22 s on 4 vCPUs (Intel Xeon).", "Our DFT code, PBEsol+U single point (22 atoms, 160 k-points, spin-polarised): 11 s on 16 vCPUs (AMD EPYC).", "Our DFT code, PBEsol+U relaxation (22 atoms, 48 k-points, spin-polarised, 6 steps): 13 s on 16 vCPUs (Intel Xeon).", "Our DFT code, PBEsol+U single point with band energies, 2 runs (22 atoms, 160 k-points, spin-polarised): 23 s (bands at 29 k-points) and 39 s (bands at 145 k-points) on 16 vCPUs (Intel Xeon).", "Our DFT code, PBEsol+U DFPT permittivity and Born charges with their ground state (22 atoms, 48 k-points, further k-points of its own for the field's response, spin-polarised): 55 s on 16 vCPUs (Intel Xeon).", "phonopy, phonon spectrum and thermal properties from given force constants (11 atoms): 9 s on 4 vCPUs (AMD EPYC).", "phonopy, phonon density of states from given force constants (11 atoms): 6 s on 4 vCPUs (AMD EPYC).", "Together these used 13 vCPU-hours."]}}